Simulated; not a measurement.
{"material": "amorphous SiO₂/largely crystalline HfO₂ with an oxide layer of 75% Ti and 25% In", "family": "dipole layers between amorphous silica and largely crystalline hafnia", "design": {"dopant": "In", "codopant": "Ti", "share": 75}, "added_cations_1e14_per_cm2": {"In": 1.81, "Ti": 5.44}, "method": "Learned potentials made this structure. NEP89 quenched the two films, and PET-MAD relaxed them, and then, with every mass set to 25 u, melted the middle of the stack at 5000 K, held it at 3200 K for 4.5 ps, cooled it to 1400 K in 9 ps and then to 100 K, and relaxed it. r²SCAN at 500 eV (PAW, Γ point, dipole correction) then relaxed it for up to 12 steps, towards 0.12 eV/Å. Atoms tagged 0 stayed where the potentials put them, and those tagged 2 moved as one body. The undoped stacks' and crystalline oxides' values were calculated beforehand in the DFT code, with the same PAW files. A threshold shift is the vacuum step of a blank, which is the same stack with a layer of HfO₂, less this stack's.", "check_against_measurements": "This method missed its check: for six elements, differences between mean shifts were 0.32 V off, where 0.25 was allowed and predicting no change gives 0.44. That supports a large change's direction, and not its size. The other quantities are unchecked. No measured shift was compared for In. Measured with Ti alone, in other stacks: about +0.25 V for 1 nm of its oxide (Maeng et al., Applied Physics Letters 96, 082905, 2010).", "limits": "There is no silicon channel, gate metal or fixed charge, and the layer was put at the interface by hand. The potentials have no explicit long-range electrostatics. PET-MAD's energies favour large dipoles more than r²SCAN's do, so it probably exaggerates differences between layers. The slab's free faces can set its gap. The melt's height is fixed by an assumed volume for each oxide, which the added thickness mostly repeats.", "note": "This is one small glass. Its step scatters from glass to glass by 0.6 to 1.2 V, depending on the layer, so only the mean of many is a prediction. A state's shares are as the DFT code divides it among the atoms, and another division would give other shares.", "zero_of_the_shifts": "The blank only adds HfO₂ to HfO₂, which should shift nothing, yet its vacuum step lies 0.26 ± 0.05 V from that of the stack with no layer, for an unknown cause. So the zero of these shifts is unsure by about that much, and those from the blank were mostly more negative than the measured ones. This layer's mean shift is negative from the blank and positive from the stack with no layer, so the calculation doesn't show which way it moves a threshold.", "threshold_shift_of_all_cells_V": {"mean": -0.133, "standard_error": 0.06, "cells": 127, "mean_from_the_stack_with_no_layer": 0.128}, "r2SCAN": {"vacuum_step_hafnia_less_silica_eV": -1.087, "slab_gap_eV": 2.646, "highest_filled_state_shares": {"Si": 0.0, "O": 0.93, "Hf": 0.05, "Ti": 0.02, "In": 0.0}, "lowest_empty_state_shares": {"Si": 0.01, "O": 0.18, "Hf": 0.01, "Ti": 0.79, "In": 0.0}, "threshold_shift_V": -0.514, "largest_force_left_eV_per_angstrom": 0.078, "dopants": {"In": {"effective_coordination_number": 4.52, "oxygen_bond_angstrom": 2.113, "share_of_its_oxygens_on_Si": 0.5, "share_of_its_oxygens_on_Hf": 0.4}, "Ti": {"effective_coordination_number": 4.38, "oxygen_bond_angstrom": 1.881, "share_of_its_oxygens_on_Si": 0.46, "share_of_its_oxygens_on_Hf": 0.46}}, "Si_O_Si_bridges": 39, "oxygens_on_one_Si": 18, "O_O_bonds": 0}, "structure_from_the_learned_potentials": {"cell_angstrom": [10.5, 10.5, 29.0], "elements": "Si Si Si Si O Si O O O O O O O O Si O Si O O O O Si Si O Si O Si Si O Si O Si O O Si O O Si Si O Si O O O Si O Si O O O O O O O O Si O O O Si O O O O O O Si O O O Si O O O O Hf Hf Hf O O Hf O Hf O Hf O O Hf O O Hf Hf O O Hf Hf O O Hf Hf O O O O Hf O O Hf O Hf O O Hf O O O O O O O Hf O O O O Hf Hf O O O O O Hf Hf O O O O O O O O Hf Hf Ti Ti O Ti Ti In O O In O O O Ti O O Ti O O O O O O O", "tags": "10110101010010101001100110010000001010010001110011011111001011010101111012222222211112211112212111111122111221212121221211121121221112221212222211111111111111111111111", "positions_angstrom": [[5.495, 3.327, 12.171], [0.029, 0.477, 6.33], [3.664, 7.076, 16.129], [1.915, 0.538, 9.981], [0.359, 4.674, 5.691], [8.292, 2.775, 11.524], [9.82, 3.483, 7.713], [3.942, 8.647, 16.489], [0.684, 6.24, 7.901], [4.687, 4.634, 12.798], [0.181, 1.954, 5.679], [3.672, 9.9, 7.982], [0.013, 7.397, 10.207], [10.15, 7.222, 5.702], [4.409, 4.013, 9.591], [7.643, 7.976, 5.78], [10.351, 6.037, 9.282], [6.54, 6.491, 7.578], [8.519, 3.264, 5.41], [7.05, 3.693, 12.026], [1.584, 8.836, 12.074], [5.299, 6.483, 8.59], [2.772, 0.63, 7.381], [2.078, 6.468, 11.664], [8.262, 10.227, 11.48], [7.267, 3.893, 7.632], [9.726, 9.904, 8.851], [1.859, 4.886, 11.173], [4.418, 3.445, 8.082], [9.18, 8.419, 6.207], [9.658, 9.838, 5.531], [4.358, 3.107, 6.511], [4.987, 6.878, 5.499], [2.139, 1.494, 8.609], [9.493, 5.861, 16.248], [1.559, 10.446, 6.539], [2.625, 7.172, 14.826], [0.732, 6.16, 6.271], [6.57, 6.749, 5.99], [5.049, 8.003, 9.276], [3.713, 6.039, 6.162], [9.44, 8.628, 7.826], [3.912, 6.239, 7.766], [4.91, 2.934, 10.703], [3.731, 8.976, 9.311], [0.481, 4.906, 10.281], [8.556, 4.02, 8.587], [9.779, 0.637, 7.775], [5.124, 2.214, 13.314], [7.738, 1.246, 11.566], [2.232, 6.563, 5.769], [1.45, 1.152, 11.402], [5.429, 5.3, 9.671], [4.681, 8.557, 13.185], [8.53, 3.174, 9.965], [6.355, 8.422, 13.274], [7.074, 5.351, 5.339], [8.817, 5.601, 8.91], [10.162, 0.316, 14.535], [9.993, 3.36, 6.102], [9.496, 2.884, 12.597], [3.317, 10.212, 10.347], [3.708, 4.437, 5.814], [0.703, 9.979, 9.571], [3.584, 1.677, 6.422], [1.849, 3.988, 12.473], [7.146, 3.866, 6.008], [2.953, 4.487, 10.049], [2.498, 7.961, 9.593], [8.525, 9.91, 9.908], [1.478, 7.75, 10.827], [5.812, 2.971, 5.778], [0.725, 5.602, 19.971], [0.644, 6.634, 23.608], [7.648, 6.634, 23.601], [4.147, 0.015, 22.13], [5.896, 2.68, 23.231], [7.647, 0.017, 22.132], [5.897, 4.15, 21.838], [9.399, 6.679, 21.645], [9.396, 2.679, 23.237], [4.003, 0.239, 20.029], [3.894, 9.294, 18.494], [9.494, 8.088, 19.022], [2.484, 6.586, 19.484], [5.898, 6.678, 21.645], [9.397, 4.151, 21.847], [0.193, 9.561, 18.546], [7.122, 9.265, 12.107], [6.925, 8.886, 14.727], [1.458, 0.477, 15.867], [7.647, 5.265, 22.128], [7.643, 3.827, 23.658], [1.959, 8.368, 18.685], [0.647, 5.267, 22.133], [4.238, 3.976, 17.477], [4.325, 2.608, 19.038], [9.154, 3.806, 18.538], [9.097, 1.892, 19.612], [2.392, 1.718, 19.456], [0.912, 0.149, 20.067], [7.183, 2.856, 19.437], [2.393, 1.431, 21.648], [2.396, 9.403, 21.847], [9.41, 6.202, 19.241], [4.092, 5.422, 19.988], [4.075, 7.906, 19.918], [0.645, 0.017, 22.134], [5.898, 1.427, 21.648], [5.717, 6.705, 19.497], [2.393, 6.682, 21.65], [7.631, 0.399, 20.066], [4.147, 5.266, 22.129], [3.241, 6.14, 17.426], [4.148, 6.632, 23.603], [9.789, 4.348, 15.63], [9.396, 9.402, 21.842], [4.148, 3.825, 23.656], [0.43, 9.424, 16.515], [5.898, 9.4, 21.841], [5.856, 1.298, 19.523], [5.691, 0.63, 15.564], [7.566, 5.668, 19.921], [0.646, 1.385, 23.608], [9.484, 7.086, 15.248], [0.46, 3.721, 17.628], [2.396, 2.679, 23.234], [0.59, 2.637, 19.452], [7.645, 9.076, 23.658], [0.644, 9.077, 23.659], [9.597, 0.714, 18.202], [5.436, 0.122, 17.969], [9.756, 2.529, 14.55], [2.395, 7.93, 23.235], [4.147, 9.074, 23.657], [0.647, 3.827, 23.661], [2.241, 9.889, 14.214], [7.647, 1.384, 23.607], [7.884, 9.668, 16.939], [4.146, 1.383, 23.602], [2.397, 4.152, 21.844], [9.396, 1.43, 21.651], [5.897, 7.928, 23.231], [9.396, 7.928, 23.231], [2.899, 8.359, 13.496], [6.164, 2.269, 15.165], [5.754, 5.22, 18.112], [7.271, 4.16, 18.055], [0.841, 0.154, 12.855], [3.104, 3.068, 13.754], [6.687, 6.848, 13.117], [0.496, 2.21, 16.315], [9.087, 9.105, 15.367], [4.939, 6.299, 15.503], [8.227, 5.811, 17.313], [6.706, 4.258, 14.695], [5.799, 5.546, 14.062], [6.249, 3.032, 17.008], [0.19, 5.82, 17.436], [6.222, 9.538, 16.583], [3.962, 3.262, 15.63], [7.956, 1.954, 14.942], [9.714, 10.072, 12.207], [1.465, 1.737, 14.028], [2.373, 0.488, 17.761], [5.821, 8.157, 18.122], [2.361, 3.601, 18.064]]}, "structure_after_r2SCAN": {"cell_angstrom": [10.5, 10.5, 29.0], "elements": "Si Si Si Si O Si O O O O O O O O Si O Si O O O O Si Si O Si O Si Si O Si O Si O O Si O O Si Si O Si O O O Si O Si O O O O O O O O Si O O O Si O O O O O O Si O O O Si O O O O Hf Hf Hf O O Hf O Hf O Hf O O Hf O O Hf Hf O O Hf Hf O O Hf Hf O O O O Hf O O Hf O Hf O O Hf O O O O O O O Hf O O O O Hf Hf O O O O O Hf Hf O O O O O O O O Hf Hf Ti Ti O Ti Ti In O O In O O O Ti O O Ti O O O O O O O", "tags": "10110101010010101001100110010000001010010001110011011111001011010101111012222222211112211112212111111122111221212121221211121121221112221212222211111111111111111111111", "positions_angstrom": [[5.429, 3.337, 12.138], [0.029, 0.477, 6.33], [3.39, 7.151, 15.944], [1.907, 0.539, 9.968], [0.359, 4.674, 5.691], [8.202, 2.747, 11.48], [9.82, 3.483, 7.713], [3.578, 8.734, 16.293], [0.684, 6.24, 7.901], [4.606, 4.656, 12.691], [0.181, 1.954, 5.679], [3.672, 9.9, 7.982], [-0.039, 7.426, 10.158], [10.15, 7.222, 5.702], [4.392, 4.024, 9.58], [7.643, 7.976, 5.78], [10.335, 6.051, 9.266], [6.54, 6.491, 7.578], [8.519, 3.264, 5.41], [6.994, 3.678, 12.037], [1.478, 8.893, 11.971], [5.299, 6.483, 8.59], [2.772, 0.63, 7.381], [2.051, 6.528, 11.599], [8.154, 10.219, 11.402], [7.267, 3.893, 7.632], [9.726, 9.904, 8.851], [1.834, 4.938, 11.144], [4.418, 3.445, 8.082], [9.18, 8.419, 6.207], [9.658, 9.838, 5.531], [4.358, 3.107, 6.511], [4.987, 6.878, 5.499], [2.139, 1.494, 8.609], [9.238, 5.94, 16.061], [1.559, 10.446, 6.539], [2.378, 7.187, 14.62], [0.732, 6.16, 6.271], [6.57, 6.749, 5.99], [5.034, 7.997, 9.285], [3.713, 6.039, 6.162], [9.44, 8.628, 7.826], [3.912, 6.239, 7.766], [4.89, 2.918, 10.661], [3.718, 8.974, 9.304], [0.463, 4.928, 10.256], [8.556, 4.02, 8.587], [9.779, 0.637, 7.775], [5.001, 2.237, 13.267], [7.617, 1.234, 11.501], [2.232, 6.563, 5.769], [1.412, 1.205, 11.348], [5.426, 5.297, 9.666], [4.538, 8.599, 13.047], [8.473, 3.163, 9.942], [6.202, 8.448, 13.138], [7.074, 5.351, 5.339], [8.817, 5.601, 8.91], [9.986, 0.417, 14.416], [9.993, 3.36, 6.102], [9.44, 2.828, 12.505], [3.295, 10.2, 10.35], [3.708, 4.437, 5.814], [0.693, 9.975, 9.57], [3.584, 1.677, 6.422], [1.76, 4.078, 12.464], [7.146, 3.866, 6.008], [2.941, 4.504, 10.047], [2.462, 7.976, 9.529], [8.474, 9.933, 9.839], [1.425, 7.789, 10.751], [5.812, 2.971, 5.778], [0.426, 5.676, 19.756], [0.333, 6.726, 23.38], [7.336, 6.726, 23.372], [3.836, 0.107, 21.902], [5.585, 2.772, 23.002], [7.335, 0.109, 21.904], [5.585, 4.242, 21.61], [9.088, 6.77, 21.417], [9.084, 2.771, 23.009], [3.721, 0.337, 19.815], [3.576, 9.416, 18.274], [9.151, 8.173, 18.855], [2.162, 6.692, 19.252], [5.587, 6.77, 21.417], [9.086, 4.242, 21.618], [-0.18, 9.646, 18.352], [6.988, 9.252, 11.959], [6.757, 8.965, 14.574], [1.269, 0.531, 15.737], [7.336, 5.357, 21.899], [7.331, 3.919, 23.43], [1.615, 8.477, 18.515], [0.336, 5.359, 21.905], [3.974, 4.057, 17.367], [4.03, 2.71, 18.915], [8.877, 3.881, 18.323], [8.83, 1.99, 19.408], [2.11, 1.824, 19.281], [0.576, 0.25, 19.839], [6.93, 2.982, 19.349], [2.082, 1.522, 21.42], [2.084, 9.495, 21.618], [9.116, 6.294, 19.046], [3.788, 5.516, 19.742], [3.782, 7.996, 19.656], [0.333, 0.109, 21.905], [5.587, 1.519, 21.419], [5.415, 6.785, 19.27], [2.082, 6.773, 21.421], [7.343, 0.488, 19.831], [3.835, 5.358, 21.901], [2.954, 6.218, 17.226], [3.837, 6.724, 23.375], [9.581, 4.433, 15.462], [9.084, 9.494, 21.613], [3.836, 3.917, 23.428], [0.192, 9.502, 16.36], [5.586, 9.491, 21.613], [5.591, 1.409, 19.297], [5.521, 0.653, 15.442], [7.259, 5.731, 19.691], [0.335, 1.476, 23.38], [9.236, 7.161, 15.056], [0.206, 3.825, 17.461], [2.085, 2.771, 23.005], [0.313, 2.75, 19.266], [7.334, 9.168, 23.43], [0.332, 9.169, 23.43], [9.313, 0.851, 17.96], [5.191, 0.157, 17.798], [9.571, 2.582, 14.478], [2.084, 8.021, 23.006], [3.836, 9.166, 23.429], [0.336, 3.919, 23.432], [2.048, 9.938, 14.092], [7.336, 1.476, 23.379], [7.724, 9.642, 16.821], [3.834, 1.475, 23.374], [2.085, 4.244, 21.616], [9.085, 1.522, 21.423], [5.586, 8.02, 23.002], [9.084, 8.02, 23.003], [2.753, 8.418, 13.368], [5.967, 2.308, 15.137], [5.491, 5.308, 17.88], [7.015, 4.248, 17.93], [0.705, 0.234, 12.773], [2.986, 3.058, 13.666], [6.542, 6.874, 13.024], [0.327, 2.293, 16.176], [8.885, 9.187, 15.157], [4.714, 6.446, 15.342], [7.96, 5.882, 17.113], [6.501, 4.344, 14.726], [5.624, 5.604, 13.987], [5.988, 2.993, 16.998], [-0.085, 5.928, 17.267], [6.058, 9.548, 16.473], [3.815, 3.306, 15.529], [7.77, 2.046, 14.88], [9.588, 10.05, 12.148], [1.337, 1.766, 13.924], [2.174, 0.587, 17.594], [5.561, 8.193, 17.853], [2.094, 3.725, 17.903]]}, "run_times": ["melt and quench of 2 cells with the learned potential PET-MAD, 64 runs (167 atoms): 2,274 to 6,223 s each on 4 vCPUs (AMD EPYC, Intel Xeon).", "r²SCAN relaxation, 128 runs (167 atoms): 106 to 886 s each on 16 vCPUs (AMD EPYC, Intel Xeon).", "HSE06 single point, 4 runs (167 atoms): 436 to 831 s each on 16 vCPUs (AMD EPYC, Intel Xeon)."]}